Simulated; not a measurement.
{"material": "amorphous SiO₂/largely crystalline HfO₂ with an oxide layer of 50% In and 50% Nb, at 10.9×10¹⁴ cations/cm²", "family": "thinner and thicker dipole layers between amorphous silica and largely crystalline hafnia", "design": {"dopant": "Nb", "codopant": "In", "share": 50, "cations": 12}, "added_cations_1e14_per_cm2": {"In": 5.44, "Nb": 5.44}, "method": "Learned potentials made this structure. NEP89 quenched the two films, and PET-MAD relaxed them, and then, with every mass set to 25 u, melted the middle of the stack at 5000 K, held it at 3200 K for 4.5 ps, cooled it to 1400 K in 9 ps and then to 100 K, and relaxed it. r²SCAN at 500 eV (PAW, Γ point, dipole correction) then relaxed it for up to 12 steps, towards 0.12 eV/Å. Atoms tagged 0 stayed where the potentials put them, and those tagged 2 moved as one body. The undoped stacks' and crystalline oxides' values were calculated beforehand in the DFT code, with the same PAW files. A threshold shift is the vacuum step of a blank, which is the same stack with a layer of HfO₂, less this stack's. The blank's layer has as many cations as this one. What HSE06 adds to the blank is taken from a blank with eight. No cell was tested for whether bonds still join the silica to the hafnia.", "check_against_measurements": "At this dose the method failed its check. With La, Al and Y, mean shifts from the blank were 0.37 V off, where predicting no shift gives 0.29, though the three came out in the measured order. From the stack with no layer, which wasn't the check's zero, they were 0.20 V off. The measured values were interpolated or scaled from other doses, and the other elements and quantities are unchecked at this one. No measured shift was compared for In. No measured shift was compared for Nb.", "limits": "There is no silicon channel, gate metal or fixed charge, and the layer was put at the interface by hand. The potentials have no explicit long-range electrostatics. PET-MAD's energies favour large dipoles more than r²SCAN's do, so it probably exaggerates differences between layers. The slab's free faces can set its gap. The melt's height is fixed by an assumed volume for each oxide, which the added thickness mostly repeats.", "note": "This is one small glass. Its step scatters from glass to glass by 0.6 to 1.2 V, depending on the layer, so only the mean of many is a prediction. A state's shares are as the DFT code divides it among the atoms, and another division would give other shares.", "zero_of_the_shifts": "The blank only adds HfO₂ to HfO₂, which should shift nothing, yet its vacuum step lies 0.41 ± 0.05 V from that of the stack with no layer, for an unknown cause. So the zero of these shifts is unsure by about that much, and those from the blank were mostly more negative than the measured ones. This layer's mean shift is negative from the blank and positive from the stack with no layer, so the calculation doesn't show which way it moves a threshold.", "threshold_shift_of_all_cells_V": {"mean": -0.185, "standard_error": 0.071, "cells": 127, "mean_from_the_stack_with_no_layer": 0.226}, "r2SCAN": {"vacuum_step_hafnia_less_silica_eV": 0.066, "slab_gap_eV": 2.49, "highest_filled_state_shares": {"O": 0.94, "Si": 0.0, "Hf": 0.05, "In": 0.0, "Nb": 0.0}, "lowest_empty_state_shares": {"O": 0.52, "Si": 0.04, "Hf": 0.0, "In": 0.38, "Nb": 0.06}, "threshold_shift_V": -2.153, "largest_force_left_eV_per_angstrom": 0.094, "dopants": {"In": {"effective_coordination_number": 3.95, "oxygen_bond_angstrom": 2.068, "share_of_its_oxygens_on_Si": 0.48, "share_of_its_oxygens_on_Hf": 0.22}, "Nb": {"effective_coordination_number": 4.18, "oxygen_bond_angstrom": 1.889, "share_of_its_oxygens_on_Si": 0.15, "share_of_its_oxygens_on_Hf": 0.54}}, "Si_O_Si_bridges": 42, "oxygens_on_one_Si": 12, "O_O_bonds": 0}, "structure_from_the_learned_potentials": {"cell_angstrom": [10.5, 10.5, 31.0], "elements": "O O Si O Si O O O O O Si Si O O O O O O O Si O O Si O O O O O Si O O O O Si O Si O Si O O Si O O O Si O O O Si O Si Si Si Si Si O O O O O O O O O Si Si Si Si O Si O Si O O O Hf O O O O O O O Hf Hf O O O O O Hf Hf O O O O O O Hf Hf O O Hf O Hf O O Hf Hf O Hf Hf O O Hf O Hf O O Hf O O O O O O Hf O Hf O O Hf O O O Hf O Hf Hf O O Hf Hf O O In Nb O In O O O O O O In In O O In O O Nb Nb Nb O O O O Nb O In O O O O Nb O O O", "tags": "111011001000011111000100110010101011101010011011010000000011000001111111212212121112222111212211112111111221122112221222212122221122111211222112111111111111111111111111111111111111", "positions_angstrom": [[9.218, 1.967, 16.067], [10.201, 4.646, 9.55], [2.363, 0.258, 9.478], [2.556, 7.418, 8.76], [0.48, 1.377, 11.396], [5.764, 2.871, 12.937], [2.048, 0.667, 7.933], [3.734, 3.728, 6.0], [1.361, 9.568, 9.898], [0.396, 8.59, 7.716], [4.088, 7.032, 8.41], [5.14, 9.681, 6.881], [4.251, 5.845, 7.322], [7.505, 1.891, 11.011], [7.407, 2.227, 18.251], [7.948, 4.11, 12.311], [0.289, 7.263, 10.004], [0.787, 5.354, 11.788], [7.866, 5.01, 7.61], [4.957, 4.532, 6.684], [5.914, 10.472, 8.082], [8.254, 10.472, 9.318], [1.022, 4.642, 8.573], [4.654, 8.32, 7.62], [8.257, 4.52, 17.169], [6.27, 9.043, 10.228], [7.579, 8.41, 7.911], [7.849, 2.363, 8.35], [7.889, 1.552, 15.218], [9.134, 9.117, 5.839], [0.261, 10.463, 12.178], [1.551, 3.405, 7.661], [7.041, 4.437, 9.942], [1.189, 8.236, 9.064], [8.231, 1.985, 13.627], [10.224, 5.903, 10.61], [4.464, 8.389, 11.76], [7.139, 3.821, 8.43], [3.364, 6.135, 11.768], [9.204, 5.132, 5.468], [2.373, 4.949, 11.286], [6.347, 9.361, 5.805], [3.873, 10.435, 6.208], [2.228, 4.921, 9.648], [4.936, 9.706, 10.896], [7.524, 7.031, 5.724], [6.137, 6.136, 11.832], [1.998, 1.372, 10.634], [2.306, 0.413, 6.35], [3.827, 10.146, 9.755], [7.704, 5.474, 6.062], [7.001, 9.549, 8.906], [0.225, 5.644, 5.855], [2.143, 3.384, 6.12], [7.676, 8.526, 6.286], [5.615, 3.677, 7.901], [6.231, 4.824, 5.655], [2.024, 1.841, 5.616], [4.906, 6.669, 9.719], [9.948, 1.679, 10.164], [0.423, 7.21, 5.399], [0.58, 5.734, 7.449], [1.295, 9.807, 5.684], [1.266, 4.502, 5.29], [0.193, 8.676, 6.124], [4.746, 6.841, 11.32], [7.389, 5.275, 11.267], [8.396, 1.519, 9.698], [8.734, 6.182, 11.153], [7.27, 2.583, 12.447], [1.929, 9.281, 17.478], [3.304, 1.132, 15.069], [9.022, 6.954, 23.875], [1.668, 0.84, 15.414], [7.272, 9.707, 25.648], [5.525, 8.418, 25.269], [3.782, 0.372, 22.044], [2.026, 4.434, 23.685], [3.67, 8.321, 21.915], [3.776, 2.024, 25.707], [7.282, 5.488, 22.098], [0.328, 5.593, 22.042], [7.249, 9.798, 18.15], [9.028, 3.176, 25.273], [0.274, 0.59, 24.174], [5.53, 4.426, 23.688], [0.278, 2.024, 25.702], [5.2, 10.432, 19.874], [0.265, 0.299, 22.06], [0.276, 2.985, 21.888], [9.023, 8.419, 25.267], [8.916, 9.467, 21.583], [3.769, 9.708, 25.643], [7.273, 7.267, 25.695], [3.794, 3.137, 21.66], [2.011, 0.337, 20.108], [6.223, 4.898, 19.968], [7.207, 8.219, 21.832], [7.274, 5.835, 24.168], [7.071, 0.849, 19.69], [7.131, 0.215, 21.834], [5.691, 2.321, 20.218], [5.428, 9.333, 21.591], [1.584, 5.384, 19.86], [1.999, 9.437, 21.569], [3.771, 7.269, 25.694], [3.774, 4.464, 25.64], [1.93, 4.2, 21.578], [0.295, 1.553, 20.392], [0.27, 9.71, 25.639], [3.772, 5.837, 24.168], [7.258, 6.724, 20.378], [7.612, 2.919, 21.776], [7.278, 2.022, 25.71], [3.775, 0.59, 24.181], [0.276, 4.465, 25.636], [2.455, 4.343, 18.284], [5.528, 9.677, 23.69], [2.025, 6.957, 23.871], [5.528, 3.172, 25.275], [2.027, 1.704, 23.886], [5.343, 7.635, 20.198], [5.524, 6.951, 23.878], [3.572, 5.672, 21.906], [2.022, 9.68, 23.685], [9.026, 4.429, 23.685], [2.027, 3.176, 25.271], [5.527, 1.701, 23.893], [3.723, 1.637, 20.276], [3.92, 5.613, 19.0], [9.025, 1.705, 23.889], [7.276, 0.588, 24.182], [9.047, 5.671, 20.168], [9.762, 9.65, 16.588], [4.276, 0.518, 16.143], [2.023, 8.421, 25.264], [8.782, 8.219, 19.935], [5.885, 3.825, 21.648], [0.273, 5.839, 24.163], [7.279, 4.463, 25.643], [9.018, 9.68, 23.688], [9.115, 4.199, 21.562], [0.138, 6.936, 20.074], [0.274, 7.269, 25.69], [2.133, 7.923, 19.959], [3.944, 1.972, 12.268], [8.498, 8.193, 17.785], [6.292, 5.242, 14.497], [5.832, 3.644, 18.375], [7.887, 7.83, 16.015], [3.836, 2.818, 18.445], [2.365, 6.104, 16.923], [0.216, 8.334, 21.566], [0.604, 3.869, 17.447], [1.914, 2.889, 19.931], [10.019, 3.987, 13.354], [5.893, 9.738, 16.517], [0.224, 1.324, 18.242], [3.24, 0.422, 13.561], [1.472, 9.829, 13.607], [10.199, 7.381, 18.096], [1.906, 8.262, 14.764], [9.382, 3.183, 17.729], [5.357, 3.766, 15.036], [2.677, 7.826, 16.442], [4.472, 8.181, 16.442], [9.518, 3.125, 19.653], [3.663, 2.679, 14.636], [0.484, 2.53, 12.495], [0.688, 0.109, 16.972], [9.699, 5.4, 14.598], [7.991, 5.861, 15.564], [6.688, 2.636, 15.606], [5.237, 0.529, 11.694], [2.938, 3.635, 11.913], [9.049, 0.403, 20.12], [3.636, 6.822, 20.386], [7.248, 0.114, 15.257], [4.852, 4.401, 16.652], [7.312, 6.893, 18.318]]}, "structure_after_r2SCAN": {"cell_angstrom": [10.5, 10.5, 31.0], "elements": "O O Si O Si O O O O O Si Si O O O O O O O Si O O Si O O O O O Si O O O O Si O Si O Si O O Si O O O Si O O O Si O Si Si Si Si Si O O O O O O O O O Si Si Si Si O Si O Si O O O Hf O O O O O O O Hf Hf O O O O O Hf Hf O O O O O O Hf Hf O O Hf O Hf O O Hf Hf O Hf Hf O O Hf O Hf O O Hf O O O O O O Hf O Hf O O Hf O O O Hf O Hf Hf O O Hf Hf O O In Nb O In O O O O O O In In O O In O O Nb Nb Nb O O O O Nb O In O O O O Nb O O O", "tags": "111011001000011111000100110010101011101010011011010000000011000001111111212212121112222111212211112111111221122112221222212122221122111211222112111111111111111111111111111111111111", "positions_angstrom": [[8.847, 1.942, 16.085], [10.203, 4.641, 9.542], [2.329, 0.284, 9.505], [2.556, 7.418, 8.76], [0.378, 1.441, 11.413], [5.609, 2.923, 12.848], [2.048, 0.667, 7.933], [3.734, 3.728, 6.0], [1.363, 9.561, 9.904], [0.396, 8.59, 7.716], [4.088, 7.032, 8.41], [5.14, 9.681, 6.881], [4.251, 5.845, 7.322], [7.366, 1.851, 10.972], [6.884, 2.339, 18.284], [7.866, 4.054, 12.282], [0.269, 7.257, 9.977], [0.79, 5.38, 11.782], [7.866, 5.01, 7.61], [4.957, 4.532, 6.684], [5.914, 10.472, 8.082], [8.259, 10.473, 9.304], [1.022, 4.642, 8.573], [4.654, 8.32, 7.62], [7.891, 4.572, 17.101], [6.247, 9.104, 10.238], [7.579, 8.41, 7.911], [7.849, 2.363, 8.35], [7.575, 1.502, 15.18], [9.134, 9.117, 5.839], [0.084, 10.526, 12.143], [1.551, 3.405, 7.661], [7.028, 4.443, 9.927], [1.189, 8.236, 9.064], [8.021, 1.939, 13.609], [10.232, 5.893, 10.615], [4.431, 8.356, 11.728], [7.139, 3.821, 8.43], [3.391, 6.072, 11.761], [9.204, 5.132, 5.468], [2.344, 4.928, 11.291], [6.347, 9.361, 5.805], [3.873, 10.435, 6.208], [2.225, 4.922, 9.642], [4.902, 9.715, 10.948], [7.524, 7.031, 5.724], [6.151, 6.156, 11.804], [1.887, 1.394, 10.634], [2.306, 0.413, 6.35], [3.814, 10.23, 9.803], [7.704, 5.474, 6.062], [7.001, 9.549, 8.906], [0.225, 5.644, 5.855], [2.143, 3.384, 6.12], [7.676, 8.526, 6.286], [5.615, 3.677, 7.901], [6.231, 4.824, 5.655], [2.024, 1.841, 5.616], [4.914, 6.662, 9.706], [9.864, 1.774, 10.179], [0.423, 7.21, 5.399], [0.58, 5.734, 7.449], [1.295, 9.807, 5.684], [1.266, 4.502, 5.29], [0.193, 8.676, 6.124], [4.743, 6.819, 11.309], [7.382, 5.262, 11.264], [8.339, 1.522, 9.708], [8.737, 6.146, 11.156], [7.106, 2.559, 12.406], [1.596, 9.217, 17.508], [3.032, 1.088, 15.106], [8.408, 7.056, 23.92], [1.389, 0.836, 15.49], [6.658, 9.809, 25.694], [4.911, 8.52, 25.314], [3.184, 0.478, 22.07], [1.413, 4.536, 23.73], [3.083, 8.42, 21.958], [3.162, 2.126, 25.753], [6.648, 5.572, 22.139], [-0.27, 5.686, 22.073], [6.792, 9.865, 18.163], [8.415, 3.278, 25.318], [-0.34, 0.692, 24.22], [4.916, 4.528, 23.734], [-0.336, 2.126, 25.747], [4.636, 10.52, 19.904], [-0.324, 0.394, 22.094], [-0.318, 3.067, 21.927], [8.409, 8.521, 25.313], [8.325, 9.574, 21.638], [3.156, 9.811, 25.688], [6.66, 7.369, 25.741], [3.219, 3.217, 21.713], [1.438, 0.38, 20.136], [5.537, 5.023, 20.017], [6.624, 8.316, 21.872], [6.66, 5.937, 24.214], [6.496, 0.938, 19.697], [6.53, 0.314, 21.851], [5.096, 2.422, 20.218], [4.847, 9.434, 21.634], [1.012, 5.438, 19.93], [1.396, 9.516, 21.633], [3.157, 7.371, 25.74], [3.16, 4.566, 25.686], [1.351, 4.256, 21.636], [-0.266, 1.621, 20.421], [-0.344, 9.812, 25.685], [3.159, 5.94, 24.214], [6.646, 6.806, 20.431], [7.004, 3.003, 21.773], [6.664, 2.124, 25.755], [3.161, 0.692, 24.226], [-0.338, 4.567, 25.682], [1.87, 4.48, 18.322], [4.914, 9.779, 23.736], [1.411, 7.059, 23.916], [4.915, 3.275, 25.321], [1.413, 1.807, 23.932], [4.751, 7.748, 20.251], [4.91, 7.053, 23.924], [2.981, 5.751, 21.932], [1.408, 9.782, 23.73], [8.413, 4.532, 23.731], [1.413, 3.278, 25.316], [4.913, 1.804, 23.939], [3.147, 1.713, 20.33], [3.295, 5.878, 18.92], [8.411, 1.807, 23.934], [6.662, 0.69, 24.227], [8.42, 5.732, 20.241], [9.452, 9.637, 16.669], [4.004, 0.433, 16.155], [1.409, 8.523, 25.31], [8.241, 8.293, 20.001], [5.273, 3.923, 21.696], [-0.341, 5.942, 24.208], [6.665, 4.565, 25.689], [8.404, 9.782, 23.734], [8.518, 4.258, 21.618], [-0.455, 6.976, 20.249], [-0.339, 7.371, 25.736], [1.492, 7.989, 20.076], [3.8, 1.907, 12.375], [8.028, 8.233, 17.891], [6.101, 5.236, 14.402], [5.281, 3.74, 18.419], [7.4, 7.913, 16.064], [3.257, 3.012, 18.426], [1.88, 6.039, 16.785], [-0.396, 8.42, 21.695], [0.112, 3.866, 17.445], [1.37, 2.933, 20.003], [9.807, 3.93, 13.474], [5.608, 9.575, 16.39], [-0.247, 1.318, 18.278], [2.943, 0.377, 13.593], [1.137, 9.848, 13.674], [9.665, 7.362, 18.204], [1.518, 8.244, 14.78], [8.896, 3.187, 17.742], [5.127, 3.799, 14.977], [2.314, 7.774, 16.428], [4.113, 8.063, 16.321], [9.004, 3.204, 19.656], [3.461, 2.609, 14.619], [0.372, 2.587, 12.532], [0.365, 0.092, 17.066], [9.375, 5.476, 14.518], [7.693, 5.963, 15.563], [6.376, 2.581, 15.527], [5.144, 0.464, 11.872], [2.851, 3.584, 11.895], [8.464, 0.504, 20.165], [3.04, 6.927, 20.438], [6.946, 0.061, 15.176], [4.665, 4.474, 16.57], [6.795, 6.957, 18.365]]}, "run_times": ["melt and quench of 2 cells with the learned potential PET-MAD, 64 runs (180 atoms): 2,372 to 5,645 s each on 4 vCPUs (AMD EPYC, Intel Xeon).", "r²SCAN relaxation, 128 runs (180 atoms): 135 to 1,018 s each on 16 vCPUs (AMD EPYC, Intel Xeon).", "HSE06 single point, 4 runs (180 atoms): 771 to 895 s each on 16 vCPUs (AMD EPYC)."]}